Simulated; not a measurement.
{"title": "Diffusion of Al through C49 TiSi₂, by Si vacancies", "series": ["Al in silicides, on a non-metal's site", "Guests in C49 TiSi₂, on the Si site"], "method": "Plane-wave PAW DFT in our DFT code, in a neutral periodic cell of the ideal crystal, of fixed size, at 0 K, with no zero-point energy or spin–orbit coupling. The learned potential PET-OMat-S 1.0 proposed starting structures, and gives none of the values. r²SCAN relaxed them with quicker settings: a 2×2×2 k-mesh, a smearing of 0.2 eV, coarser grids, larger cores for a host's late metals, and plane waves that fade out around 390 eV. r²SCAN's energies are single points at those structures, on a 5×5×5 mesh (interpolated from a coarser one) with that cutoff at 390 eV and a search for lower electronic and magnetic states, and are extrapolated from a smearing of 0.1 eV to none. PBEsol, RPBE and optB86b-vdW gave single points on the coarse mesh, with spin only where r²SCAN has moments and with those structures stretched to each one's own lattice, and take r²SCAN's correction for the mesh.", "search": "The potential found 31 forms and tried 70 paths between them. r²SCAN then made 19 relaxations, screened the saddles that could matter by single points, and made 8 climbing-image elastic bands, from bent starts. No saddle's vibrations were calculated. The search allows one vacancy, within 4.8 Å of the guest, and at most one host atom on a wrong site, so it leaves out clusters of vacancies. This is diffusion through the perfect lattice, while in a real film grain boundaries are often much faster.", "definitions": "The migration barrier is the highest saddle of the lowest path found on which the guest can travel without end, over the defect's lowest form. The pair has to travel as a whole, so the vacancy must also get round the guest, or leave it and come back. A binding energy is positive where the two attract. The activation energies are the highest saddle over the lone guest on its site, with and without the cost of making the vacancy, and hold at low temperature while few guests are paired. But where a vacancy costs less than the binding energy, most guests on these sites are paired in equilibrium, so the one with equilibrium vacancies counts from the pair, and equals the migration barrier. Clusters aren't allowed for. A guest that prefers another sort of site has to pay that difference too. A removed host atom goes to a reservoir at either of two limits. Each is where the host meets that pure element (hexagonal close-packed Ti; diamond-cubic Si) or, if that comes first, where the other element's vacancies cost nothing. Each method has its own limits, which are named as in r²SCAN. These are outer bounds, which ignore antisites, the host's other compounds and any that the guest would form. A relaxation volume is by how much the defect would swell the crystal at a fixed shape (which the bulk modulus also assumes), and directions are on the conventional cell's three axes.", "known_errors": "Against measurements, the main method's activation energies with equilibrium vacancies, taken at a pure element's chemical potential or midway between the two and not at these records' narrower limits, were 51% off on average (2.25 eV, and at worst 101% too high, for Mo in MoSi₂) for 10 cases in TiC, ZrC, NbC, NiAl, MoSi₂, TiSi₂, CoSi₂ and TiN, and 9 were too high. That misses our mark for the values. The other functionals erred alike. The cell's size and the search's limits explain a part. The rest, which wasn't tested, is probably that real samples are off stoichiometry, and diffuse by clusters of defects or along boundaries. So diffusion in a real film may be many decades faster. The barrier wasn't checked apart from the other terms. In tests, a final mesh 1.6 times as dense moved 9 barriers by 0.01 eV on average (0.4% of their size, and 0.03 eV at most), and 21 vacancies' formation energies by 0.03 eV on average (1.4% of their size, and 0.13 eV at most). Cells of twice the size moved 14 barriers by 0.09 eV on average (3.0% of their size, and 0.39 eV at most), and 12 vacancies' formation energies by 0.07 eV on average (2.3% of their size, and 0.29 eV at most). VASP in our DFT code's place moved 7 barriers by 0.01 eV on average (0.3% of their size, and 0.02 eV at most), and 4 vacancies' formation energies by 0.01 eV on average (0.3% of their size, and 0.02 eV at most). The search can miss a lower path or form. Of 53 routes that a test searched again, twice as hard and with other potentials, 4 ended with a saddle or a resting form over 0.1 eV lower, and 2 with one that much higher, by up to 23% of the barrier. Binding energies are less sure in proportion. The denser mesh moved 7 of them by 0.03 eV on average (9% of their size, and 0.06 eV at most), and the larger cells moved 10 by 0.04 eV (10%, and 0.14 eV at most).", "host": {"name": "C49 TiSi₂", "structure": "ZrSi₂ type (C49)", "space_group": "Cmcm (63)", "r²SCAN lattice constants, Å": [3.527, 13.514, 3.565], "r²SCAN bulk modulus, GPa": 139, "supercell": "120 sites, at least 13.2 Å from their images", "formation energy, eV per atom": {"r²SCAN": -0.55, "PBEsol": -0.67, "RPBE": -0.52, "optB86b-vdW": -0.57}, "r²SCAN mean Bader charges, e": {"Ti": 1.25, "Si": -0.62}, "r²SCAN chemical potentials, in eV from the pure elements'": {"Ti-rich (where Si vacancies cost nothing)": {"Ti": -0.25, "Si": -0.71}, "Si-rich": {"Ti": -1.66, "Si": 0.0}}}, "values": {"migration barrier, eV": {"r²SCAN": 0.85, "PBEsol": 0.61, "RPBE": 0.7, "optB86b-vdW": 0.62}, "vacancy's formation energy, eV": {"against pure Si": {"r²SCAN": 0.71, "PBEsol": 1.14, "RPBE": 0.69, "optB86b-vdW": 0.88}, "Ti-rich (where Si vacancies cost nothing)": {"r²SCAN": 0.0, "PBEsol": 0.14, "RPBE": 0.0, "optB86b-vdW": 0.03}, "Si-rich": {"r²SCAN": 0.71, "PBEsol": 1.14, "RPBE": 0.69, "optB86b-vdW": 0.88}}, "activation energy with equilibrium vacancies, eV": {"Ti-rich (where Si vacancies cost nothing)": {"r²SCAN": 0.92, "PBEsol": 0.82, "RPBE": 0.76, "optB86b-vdW": 0.71}, "Si-rich": {"r²SCAN": 1.63, "PBEsol": 1.83, "RPBE": 1.45, "optB86b-vdW": 1.56}}, "binding energy of the lowest pair, eV": {"r²SCAN": -0.07, "PBEsol": -0.07, "RPBE": -0.06, "optB86b-vdW": -0.06}, "activation energy at a fixed concentration of vacancies, eV": {"r²SCAN": 0.92, "PBEsol": 0.68, "RPBE": 0.76, "optB86b-vdW": 0.68}, "the path's highest hop that moves the guest": {"in which": "the guest moves 2.02 Å", "its top over the lowest pair, eV": {"r²SCAN": 0.57, "PBEsol": 0.36, "RPBE": 0.46, "optB86b-vdW": 0.37}}, "directions": "That barrier is for travel along [1 0 0] or any equivalent. A vacancy that goes further than 4.8 Å from the guest wasn't tried, and might open more directions at that barrier.", "migration barrier within the (0 1 0) plane or any equivalent (an upper bound), eV": {"r²SCAN": 0.86, "PBEsol": 0.63, "RPBE": 0.71, "optB86b-vdW": 0.63}, "migration barrier in all three dimensions (an upper bound), eV": {"r²SCAN": 2.01, "PBEsol": 1.92, "RPBE": 1.86, "optB86b-vdW": 1.89}, "agreement": "r²SCAN, PBEsol, RPBE and optB86b-vdW put the migration barrier from 0.61 to 0.85 eV, a spread of 28% of r²SCAN's value."}, "rates": {"about": "Each is log₁₀ of a rate in s⁻¹, as ν exp(−E/kT) with that functional's energy. ν is 4.4 THz, the frequency in a sine-shaped well of the limiting hop's r²SCAN height, length and mass. That leaves out the entropy and the number of equivalent hops, which can add two or more decades, and an error of 0.1 eV is 0.75 decades at 400 °C.", "one pair's passages over the highest saddle": {"100 °C": {"r²SCAN": 1.2, "PBEsol": 4.3, "RPBE": 3.2, "optB86b-vdW": 4.3}, "400 °C": {"r²SCAN": 6.3, "PBEsol": 8.0, "RPBE": 7.4, "optB86b-vdW": 8.0}, "800 °C": {"r²SCAN": 8.7, "PBEsol": 9.8, "RPBE": 9.3, "optB86b-vdW": 9.7}}}, "the lowest form, in r²SCAN": {"form": "The guest is on a site of Si, 0.01 Å from its centre. Empty site: Si (4.7 Å from the guest).", "guest's nearest atoms' distances, Å": {"Si": [2.53, 2.53, 2.54, 2.54, 3.07, 3.07, 3.1, 3.11], "Ti": [2.7, 2.71, 2.71, 2.71]}, "guest's Bader charge, e": 1.29, "guest's Bader volume, Å³": 8.7, "guest's moment, μB": 0.0, "relaxation volume, Å³": -0.8, "atoms around the guest (x y z from it, Å)": "Si -1.78 0.02 1.79; Si 1.78 0.01 -1.80; Si 1.78 0.01 1.80; Si -1.80 0.07 -1.80; Ti -1.78 2.02 0.04; Ti 1.81 2.02 -0.01; Ti 0.00 -2.00 -1.83; Ti 0.00 -2.00 1.83; Si -1.74 -2.52 0.00; Si 1.74 -2.53 0.01; Si 0.01 2.54 1.77; Si -0.05 2.56 -1.76"}, "the highest saddle, in r²SCAN": {"on a hop in which": "an atom of Si moves 2.25 Å", "that atom's nearest atoms' distances, Å": {"Ti": [2.46, 2.46], "Si": [2.69, 2.74, 2.75, 2.75, 2.76], "Al": [2.71]}, "guest's nearest atoms' distances, Å": {"Si": [2.51, 2.55, 2.62, 2.71, 2.95, 2.97, 3.15, 3.19], "Ti": [2.69, 2.7, 2.75, 2.79]}, "guest's Bader charge, e": 1.16, "guest's Bader volume, Å³": 9.7, "guest's moment, μB": 0.0, "relaxation volume, Å³": -2.7, "atoms around the guest (x y z from it, Å)": "Si 1.67 0.04 -1.87; Si -1.83 0.02 1.77; Si -1.85 0.04 -1.85; Ti -0.16 -2.08 1.69; Ti 1.70 2.09 -0.14; Si 0.81 0.00 2.59; Ti -0.11 -1.98 -1.91; Ti -1.90 2.04 -0.09; Si 1.63 -2.46 -0.08; Si -0.06 2.44 1.69; Si -1.87 -2.53 -0.11; Si -0.11 2.58 -1.87; Si 3.35 0.03 -0.03"}, "path": {"about": "Energies here are r²SCAN's with the quicker settings, over form A, which is the lowest with the final ones. These hops can be repeated without end, and each round advances the guest by 1.76 Å along [1 0 0] on average.", "forms": {"A": {"energy, eV": 0.0, "form": "The guest is on a site of Si, 0.01 Å from its centre. Empty site: Si (4.7 Å from the guest)."}, "B": {"energy, eV": 0.26, "form": "The guest is on a site of Si, 0.02 Å from its centre. Empty site: Si (3.5 Å from the guest)."}, "C": {"energy, eV": 0.26, "form": "The guest is on a site of Si, 0.25 Å from its centre. Empty site: Si (2.3 Å from the guest)."}}, "hops": [{"from": "B", "to": "C", "in which": "an atom of Si moves 2.25 Å", "top, eV": 0.82}, {"from": "C", "to": "C", "in which": "the guest moves 2.02 Å", "top, eV": 0.56}, {"from": "C", "to": "B", "in which": "an atom of Si moves 2.25 Å", "top, eV": 0.82}]}, "run_times": ["r²SCAN relaxation of the perfect supercell, in our DFT code (120 atoms): 64 s on 16 vCPUs (AMD EPYC).", "r²SCAN single points at the full cutoff, on the fine mesh with a search for lower electronic states, and on the coarse mesh, in our DFT code, 11 runs (119 to 120 atoms): 25 to 38 s each on one H100.", "single points in PBEsol, RPBE, optB86b-vdW, in our DFT code, 4 runs (119 to 120 atoms): 9 to 42 s each on one H100.", "relaxations of a reference crystal or molecule in each functional, in our DFT code, 8 runs (1 to 8 atoms): 5 to 69 s each on 8 vCPUs (AMD EPYC, Intel Xeon).", "a search for forms and paths with the learned potential PET-OMat-S 1.0, which only proposes structures (119 atoms): 361 s on 8 vCPUs (Intel Xeon).", "a stretch of the search for the lowest path, which is many r²SCAN relaxations and elastic bands, in our DFT code (119 atoms): 207 s on one H100.", "a search for single sites' forms with the learned potential PET-OMat-S 1.0, which only proposes structures, 2 runs (119 to 120 atoms): 86 to 196 s each on 4 vCPUs (Intel Xeon).", "r²SCAN relaxations of one site, in our DFT code, 2 runs (119 to 120 atoms): 164 to 323 s each on 8 vCPUs (AMD EPYC, AMD EPYC 9755)."]}